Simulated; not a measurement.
{"material": "amorphous Hf₅₈La₂₃Si₁₄Al₅ oxide", "nominal_atomic_percent": {"Al": 1.75, "Hf": 20.28, "La": 8.04, "O": 65.03, "Si": 4.9}, "how_its_cells_were_made": "The learned potential PET-MAD-S 1.6 cooled 6 melts of about 102 atoms (starting temperature 4200 to 4500 K) at 91 to 99 K/ps, with its pressure corrected to DFT's, to 45% of their starting temperature, and then to 300 K in a few ps. VASP, in r²SCAN+rVV10 without spin, then relaxed each glass's atoms and volume at 0 K. Springs kept the hot anions from pairing. So fast a quench leaves more disorder than a real glass has, and the composition may really crystallise or unmix.", "cell": "Number 4 of 6. One cell's values scatter about the glass's.", "atoms_in_the_cell": {"Al": 1, "Hf": 21, "La": 9, "O": 67, "Si": 5}, "structure": {"method": "A learned potential's quench, last relaxed in r²SCAN+rVV10 by our DFT code.", "cubic_cell_side_angstrom": 11.2, "positions_angstrom": {"Al": [[7.13, 2.8, 4.15]], "Hf": [[6.01, 5.1, 2.59], [5.6, 2.37, 7.0], [3.09, 6.39, 3.41], [10.04, 10.73, 3.12], [3.23, 8.03, 6.49], [4.92, 9.6, 0.41], [3.16, 5.05, 8.8], [1.85, 7.27, 11.17], [2.5, 10.09, 3.61], [0.77, 2.46, 3.04], [6.45, 1.96, 0.91], [9.42, 4.71, 4.19], [5.26, 8.83, 3.54], [9.47, 1.16, 5.85], [6.63, 4.4, 9.2], [4.5, 1.28, 9.91], [8.74, 7.88, 4.79], [3.59, 3.77, 0.66], [0.13, 7.59, 2.8], [1.45, 4.99, 5.7], [8.44, 7.64, 8.62]], "La": [[5.79, 5.94, 6.17], [4.3, 1.86, 3.93], [8.26, 8.55, 0.69], [0.96, 2.01, 10.44], [6.61, 10.3, 6.07], [9.69, 4.95, 0.5], [7.95, 0.45, 9.34], [1.59, 1.35, 6.45], [9.84, 4.15, 8.03]], "O": [[8.14, 0.5, 7.17], [10.08, 0.82, 10.34], [1.95, 2.9, 1.39], [5.22, 6.76, 3.5], [6.42, 6.43, 1.04], [8.7, 2.87, 4.95], [3.25, 8.27, 4.27], [2.22, 0.85, 3.68], [10.62, 3.88, 2.75], [8.97, 10.9, 1.36], [4.32, 1.75, 0.75], [2.11, 7.49, 2.0], [8.38, 4.24, 9.97], [5.15, 8.27, 6.01], [6.12, 8.24, 10.42], [3.29, 2.96, 9.87], [3.75, 9.79, 2.04], [7.8, 4.22, 2.88], [1.33, 6.92, 6.64], [3.85, 4.77, 2.44], [1.13, 6.15, 3.92], [4.62, 10.59, 4.41], [2.62, 5.32, 10.89], [3.08, 9.29, 8.02], [10.86, 1.18, 4.2], [6.26, 9.19, 1.82], [3.79, 10.58, 10.19], [10.69, 2.2, 7.14], [8.24, 8.46, 6.69], [4.01, 7.62, 0.23], [10.86, 10.93, 6.41], [10.7, 8.49, 5.17], [9.49, 8.8, 2.86], [5.45, 0.75, 8.15], [1.8, 9.75, 5.69], [8.82, 6.88, 10.48], [7.33, 3.42, 7.55], [6.37, 1.6, 5.36], [10.63, 4.83, 5.79], [6.1, 0.11, 11.08], [1.35, 6.69, 9.21], [11.03, 3.84, 10.14], [8.36, 9.43, 9.55], [1.7, 3.28, 4.65], [10.96, 1.23, 1.56], [1.81, 4.22, 7.56], [9.68, 6.46, 3.23], [1.7, 9.14, 10.36], [3.34, 5.81, 5.34], [7.11, 6.18, 8.22], [8.02, 6.03, 5.14], [3.8, 2.03, 6.17], [7.09, 8.8, 4.28], [11.16, 7.02, 0.84], [0.25, 8.87, 7.78], [8.47, 2.16, 0.67], [3.83, 6.6, 7.8], [4.85, 4.13, 7.87], [8.72, 10.91, 4.57], [5.11, 5.54, 10.14], [6.5, 1.75, 2.84], [10.17, 6.63, 8.04], [1.94, 0.38, 8.85], [5.78, 3.99, 4.44], [6.16, 2.49, 10.0], [5.7, 3.83, 1.04], [0.66, 9.69, 2.92]], "Si": [[0.26, 9.46, 6.24], [5.43, 6.88, 11.01], [9.61, 1.03, 0.67], [2.48, 10.07, 9.28], [0.47, 7.26, 7.98]]}}, "density": {"method": "The volume that VASP's r²SCAN+rVV10 gave after the learned potential's quench.", "known_error": "It was 4% from the measured density (root mean square) in 45 oxide glasses and dense films.", "g_per_cm3": 7.37}, "thermal_conductivity": {"method": "Calculated by the harmonic theory of Allen and Feldman, in r²SCAN+rVV10 without spin, by our plane-wave PAW DFT code. That relaxed the cell's atoms again at its volume, to 0.003 eV/Å, and found its force constants by perturbation theory, at 500 eV and Γ. They were interpolated to 4×4×4 wavevectors, with the long-ranged forces of the Born charges. A mode's diffusivity sums its couplings to the others by the heat flux, and we gave that sum's delta function a Gaussian's standard deviation of 1 meV, which is four spacings of the lower half of the modes. The modes have Bose–Einstein statistics, and the structure is frozen at every temperature. Anharmonicity, the long free paths of sound waves, any electrons' heat and a film's interfaces are left out.", "known_error": "It usually reads low, and it failed its check on films. For about 55 bulk oxide glasses at room temperature, it gave a median 0.8 of the measured value, and 0.65 to 1.1 for eight in ten. About a quarter of those were measured as diffusivities, which we multiplied by our own heat capacities. For 19 oxide and nitride films the median was 0.8 too, but that range was 0.5 to 1.6, and it predicted the changes between one laboratory's films no better than assuming none. In–Zn and In–Ga–Zn oxides read 0.45 to 0.75, and no oxide of Hf or Zr could be checked. Other temperatures are nearly unchecked, and the cold values can be much lower still, as Si₃N₄'s was at 100 K.", "at_300_k_w_per_m_k": 0.705, "along_x_y_and_z_at_300_k_w_per_m_k": [0.717, 0.699, 0.701], "by_temperature_w_per_m_k": {"100 K": 0.373, "150 K": 0.5, "200 K": 0.592, "250 K": 0.658, "300 K": 0.705, "400 K": 0.764, "500 K": 0.797, "600 K": 0.817}}, "dielectric_response": {"method": "Perturbation theory in r²SCAN+rVV10 by our DFT code, on a shifted 2×2×2 mesh, with the ions' part from the harmonic modes at Γ. One soft mode can dominate that part in a cell.", "known_error": "These weren't themselves checked against measurements. In 356 oxide cells both constants were a median 2% above those of a method in VASP, whose static constant erred by about 25% against measured oxides. That one was 1.6 to 1.8 times too high for five of nine films with much La or Zr, and only 0.4 to 0.6 of the four highest measured constants, those of Nb₂O₅, SrTa₂O₆, LaLuO₃ and a bismuth borate.", "electronic_dielectric_constant": 3.92, "static_dielectric_constant": 18.8, "mean_born_charges_e": {"Al": 2.86, "Hf": 4.87, "La": 4.21, "O": -2.39, "Si": 3.41}}, "run_times": ["r²SCAN+rVV10 relaxation, perturbation theory with a field and Allen–Feldman sums in our DFT code (103 atoms): 831 s on 16 vCPUs (AMD EPYC)."]}